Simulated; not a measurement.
{"series": "Ga adatoms on faces of Mo", "what_changes": "the face", "about": "These values are gathered from the members' own records, and the series may have further members that aren't given here. A pair of members is compared in the methods that have both. The methods disagree on it if two put it in opposite orders, each by more than any stated margin, and it's otherwise too close to tell if one is within that margin. Signs are counted likewise. A percentage is null where the mean size is within the margin. Agreement between methods doesn't show that they're right.", "quantities": [{"quantity": "barrier for hopping, in the easiest direction, in eV", "methods_and_checks": ["Plane-wave PAW in the DFT code. Sites and paths were searched on a learned potential that was corrected to each member's first method, and were converged in every semilocal one, while any hybrid's values are single points. A barrier for hopping is the highest saddle on the lowest route that was found from the adatom's lowest site to a copy of it, less that site's energy. On flat faces, mostly of metals, r²SCAN+rVV10's barriers have a median error of 26% against 87 measurements, which misses our mark of 20%."], "members": [{"member": "Mo(100)", "note": "Its own record lists a doubt.", "PBEsol": 1.331, "r²SCAN+rVV10": 1.273, "RPBE": 1.076}, {"member": "Mo(110)", "r²SCAN+rVV10": 0.472, "PBEsol": 0.43, "RPBE": 0.371}, {"member": "Mo(211)", "note": "Its own record lists a doubt.", "r²SCAN+rVV10": 0.405, "PBEsol": 0.379, "RPBE": 0.319}], "agreement": {"margin": 0.02, "all methods": {"on_each_member's_sign": {"agree": 3, "disagree": 0}, "on_each_pair's_order": {"agree": 3, "disagree": 0}}, "r²SCAN+rVV10 against PBEsol": {"on_each_member's_sign": {"agree": 3, "disagree": 0}, "on_each_pair's_order": {"agree": 3, "disagree": 0}, "mean_difference": 0.00333, "mean_absolute_difference_as_percent_of_the_mean_size": 5.9, "mean_absolute_difference_in_changes_between_members_as_percent_of_their_mean_size": 10.5}, "RPBE against PBEsol": {"on_each_member's_sign": {"agree": 3, "disagree": 0}, "on_each_pair's_order": {"agree": 3, "disagree": 0}, "mean_difference": -0.125, "mean_absolute_difference_as_percent_of_the_mean_size": 17.5, "mean_absolute_difference_in_changes_between_members_as_percent_of_their_mean_size": 20.6}}}, {"quantity": "barrier for exchange with a surface atom, in eV", "methods_and_checks": ["Plane-wave PAW in the DFT code. Sites and paths were searched on a learned potential that was corrected to each member's first method, and were converged in every semilocal one, while any hybrid's values are single points. In an exchange the adatom takes a surface atom's place, and that atom becomes the adatom. On flat faces, mostly of metals, r²SCAN+rVV10's barriers have a median error of 26% against 87 measurements, which misses our mark of 20%."], "members": [{"member": "Mo(100)", "note": "Its own record lists a doubt.", "PBEsol": 1.564, "r²SCAN+rVV10": 1.67, "RPBE": 1.454}, {"member": "Mo(211)", "note": "Its own record lists a doubt.", "r²SCAN+rVV10": 1.726, "PBEsol": 1.644, "RPBE": 1.529}], "agreement": {"margin": 0.02, "all methods": {"on_each_member's_sign": {"agree": 2, "disagree": 0}, "on_each_pair's_order": {"agree": 1, "disagree": 0}}, "r²SCAN+rVV10 against PBEsol": {"on_each_member's_sign": {"agree": 2, "disagree": 0}, "on_each_pair's_order": {"agree": 1, "disagree": 0}, "mean_difference": 0.094, "mean_absolute_difference_as_percent_of_the_mean_size": 5.9, "mean_absolute_difference_in_changes_between_members_as_percent_of_their_mean_size": 30.0}, "RPBE against PBEsol": {"on_each_member's_sign": {"agree": 2, "disagree": 0}, "on_each_pair's_order": {"agree": 1, "disagree": 0}, "mean_difference": -0.113, "mean_absolute_difference_as_percent_of_the_mean_size": 7.0, "mean_absolute_difference_in_changes_between_members_as_percent_of_their_mean_size": 6.2}}}, {"quantity": "adsorption energy, in eV", "methods_and_checks": ["Plane-wave PAW in the DFT code. Sites and paths were searched on a learned potential that was corrected to each member's first method, and were converged in every semilocal one, while any hybrid's values are single points. An adsorption energy is from the clean slab and the free atom, and is negative where the atom binds. Against 26 measured adsorption energies of metal atoms, nearly all on metals, r²SCAN+rVV10's median error is 26% (0.53 eV; always guessing the measured median gives 15%), and it binds too strongly in 21. That misses our mark of 10%."], "members": [{"member": "Mo(100)", "note": "Its own record lists a doubt.", "PBEsol": -4.743, "r²SCAN+rVV10": -4.661, "RPBE": -3.736}, {"member": "Mo(110)", "r²SCAN+rVV10": -3.816, "PBEsol": -3.815, "RPBE": -3.019}, {"member": "Mo(211)", "note": "Its own record lists a doubt.", "r²SCAN+rVV10": -4.389, "PBEsol": -4.392, "RPBE": -3.475}], "agreement": {"margin": 0.02, "all methods": {"on_each_member's_sign": {"agree": 3, "disagree": 0}, "on_each_pair's_order": {"agree": 3, "disagree": 0}}, "r²SCAN+rVV10 against PBEsol": {"on_each_member's_sign": {"agree": 3, "disagree": 0}, "on_each_pair's_order": {"agree": 3, "disagree": 0}, "mean_difference": 0.028, "mean_absolute_difference_as_percent_of_the_mean_size": 0.7, "mean_absolute_difference_in_changes_between_members_as_percent_of_their_mean_size": 8.9}, "RPBE against PBEsol": {"on_each_member's_sign": {"agree": 3, "disagree": 0}, "on_each_pair's_order": {"agree": 3, "disagree": 0}, "mean_difference": 0.907, "mean_absolute_difference_as_percent_of_the_mean_size": 21.0, "mean_absolute_difference_in_changes_between_members_as_percent_of_their_mean_size": 22.7}}}]}